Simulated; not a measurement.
{"formula": "CaCu2", "space_group": "P6/mmm", "property": "plasma frequency and Fermi velocity", "method": {"name": "r²SCAN", "program": "The DFT code and BoltzTraP2 26.3.1", "known_error": "In our tests on 28 metals, its plasma frequencies missed the measured ones by 13% in the median and were mostly too high, most of all in the magnets Fe and FeSn, at 1.7 and 2.6 times the measured."}, "notes": ["BoltzTraP2 interpolated the bands from 676 irreducible k-points. The sums over the Fermi surface are at 300 K, without spin–orbit coupling. The plasma frequency is Drude's, unscreened. All electrons are taken to have one mean free path λ, which isn't calculated. Correlations that make electrons heavier are left out."], "caution": "The crystal's structure or ground state is in some doubt; see the notes after the results.", "values": {"plasma_frequency_eV": 6.11, "rms_fermi_velocity_1e5_m_per_s": 8.54, "resistivity_times_mean_free_path_1e-16_ohm_m2": 11.6, "lowest_plasma_frequency_eV": 5.0, "highest_plasma_frequency_eV": 6.59, "resistivity_times_mean_free_path_along_best_axis_1e-16_ohm_m2": 10.1, "resistivity_times_mean_free_path_along_worst_axis_1e-16_ohm_m2": 16.8}, "structure": {"cell": {"a": 4.158, "c": 3.871}, "sites": [["Ca", "1a", 0, 0, 0], ["Cu", "2d", "1/3", "2/3", 0.5]], "relaxed_in": "r²SCAN", "starting_structure": "a calculated one, made by putting other elements into a structure from the Materials Project or the Crystallography Open Database and relaxing it with the learned potential PET-OMat"}, "ground_state": {"method": "r²SCAN", "program": "dft", "energy_above_hull_meV_per_atom": 41, "magnetic_order": "none"}, "notes_on_the_results": {"notes": ["The plasma frequency is 6.59 eV in the ab plane and 5.00 along c, with a root mean square of 6.11. On their own k-mesh, these sums have 0.38 states per eV and atom at the Fermi level.", "The resistivity times λ is 10.1 × 10⁻¹⁶ Ω m² in the ab plane and 16.8 along c, with a harmonic mean of 11.6.", "The remaining notes are on the crystal's structure and ground state.", "Another structure of this formula, one built by analogy with a form of EuCu₂, in space group Imma, lies 20 meV per atom below the crystal."]}, "run_times": {"this_property": ["r²SCAN single point with band energies, 5 runs (3 atoms, 10×10×10 k-mesh): from 9 s (bands at 112 k-points) to 14 s (bands at 676 k-points) on 4 vCPUs (Intel Xeon), summing to 53 s.", "BoltzTraP2, band interpolation and Boltzmann transport, 3 runs (3 atoms, 3 bands): from 5 s (112 irreducible k-points) to 8 s (676 irreducible k-points) on 4 vCPUs (AMD EPYC), summing to 19 s.", "Together these used 4.8 vCPU-minutes."]}}